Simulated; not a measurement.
{"formula": "Ce2NHCl2", "space_group": "Ibam", "property": "Bader charges", "method": {"name": "r²SCAN, with Bader's analysis of the density", "program": "our DFT code", "known_error": "In our tests on over 100 crystals, our DFT code's and VASP's mean charges of an element differed by 0.01 e in the median, and by about 0.3 e at most, in perchlorates, where our DFT code's match a calculation with all the electrons."}, "notes": ["A Bader charge is not an oxidation state: in a salt it's usually smaller, and in an alloy it also counts how the atoms share the space.", "Our own script averages the atoms' charges, and gives any maximum of the density on a bond between two like atoms of a non-metal or metalloid to those atoms.", "The remaining notes are on the crystal's structure and ground state.", "r²SCAN leaves the 4f electron of trivalent Ce at the Fermi level, which can make an insulator a metal. A partly filled 4f shell has several states in r²SCAN, and a calculation can end in one that is up to 0.1 eV per atom above the lowest.", "Beside the open 4f shell of trivalent Ce, Eu or Yb, the gap in r²SCAN usually opens at the 4f levels, and was 4 to 8 times too narrow in our tests on five oxides.", "r²SCAN can choose the wrong magnetic order, or give one to a crystal that really has none."], "caution": "The crystal's structure or ground state is in some doubt; see the notes after the results.", "structure": {"cell": {"a": 5.719, "b": 13.876, "c": 5.834}, "sites": [["Ce", "8j", 0.2188, 0.091, 0], ["N", "4a", 0, 0, 0.25], ["H", "4b", 0.5, 0, 0.25], ["Cl", "8j", 0.2209, 0.3183, 0]], "relaxed_in": "r²SCAN", "starting_structure": "a calculated one, made by putting other elements into a structure from the Materials Project or the Crystallography Open Database and relaxing it with the learned potential PET-OMat"}, "values": {"mean_charges_e": {"Ce": 1.92, "N": -1.6, "H": -0.65, "Cl": -0.79}, "mean_basin_volumes_Å3": {"Ce": 19.8, "N": 13.7, "H": 9.5, "Cl": 26.6}}, "ground_state": {"method": "r²SCAN", "program": "our DFT code", "energy_above_hull_meV_per_atom": null, "magnetic_order": "ferromagnetic", "kind_of_order_is_decided_in_this_method": false}, "notes_on_the_results": {"notes": ["The remaining notes are on the crystal's structure and ground state.", "The magnetic order is undecided, since the lowest states are too close to rank with confidence.", "The gap depends on the order: in r²SCAN and on the same k-points, another state, with opposed spins and no net moment, has a gap that is 0.24 eV wider.", "The f electrons can settle in several states here, and a plain start needn't reach the lowest. So after a first relaxation and search of the magnetic orders, our DFT code searched for it, on coarse settings and with no symmetry imposed. The r²SCAN structure and order were then found again, starting from that search's orbitals. A lower state may still exist, as in a larger cell. The crystal isn't compared with competing phases, since their orbitals weren't searched in that way."]}, "run_times": {"this_property": ["Our DFT code, r²SCAN single point with Bader charges (12 atoms, 160 k-points, spin-polarised): 7.9 min on 4 vCPUs (Intel Xeon)."]}}